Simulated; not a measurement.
{"formula": "La2SnS5", "space_group": "Pbam", "property": "surface energy and band edges", "of": {"face": "(0 1 0)", "termination": "half a plane of SnS, with S at 0.79 Å beneath it as cut"}, "method": {"name": "r²SCAN on a slab, with HSE06 for the band edges that are marked so", "program": "dft", "known_error": "In our tests on ten faces, ionisation energies were on average 0.4 eV off in HSE06 and 0.8 in r²SCAN, and up to 1.1 and 1.7 too low (MgO), and seven faces' affinities 0.3 and 0.4 eV off on average, and up to 0.9 and 1.2; the surface energy is untested."}, "notes": ["The cut leaves half of one plane on each side, and a face that ends in a whole plane can have very different values.", "The cut breaks 12.5 La–S (2.84 to 3.31 Å) and 9.3 Sn–S (2.55 to 2.63 Å) bonds per nm², for the two new faces together.", "The slab is bare and stoichiometric. A learned potential (PET-OMat) chose its cut and starting positions, from which r²SCAN relaxed it, with its middle held. A reconstruction may have been missed.", "The values leave out spin–orbit coupling."], "caution": "Some of these results are doubtful; see the notes after them.", "structure": {"cell": {"a": 7.978, "b": 11.352, "c": 4.024}, "sites": [["La", "4g", 0.0742, 0.3312, 0], ["Sn", "2b", 0, 0, 0.5], ["S", "2d", 0, 0.5, 0.5], ["S", "4g", 0.1867, 0.0697, 0], ["S", "4h", 0.1431, 0.7987, 0.5]], "relaxed_in": "r²SCAN", "starting_structure": "a calculated one from the Materials Project", "slab": {"atoms": 64, "thickness_A": 22.7, "surface_cell": {"a": 7.98, "b": 8.05, "gamma": 90.0}}}, "values": {"surface_energy_J_per_m2": 0.71, "ionisation_energy_eV": 5.16, "electron_affinity_eV": 4.96, "ionisation_energy_hse06_eV": 5.4, "electron_affinity_hse06_eV": 4.81, "gap_at_face_eV": 0.2, "tensile_surface_stress_averaged_over_directions_N_per_m": 0.5, "outer_atoms_move_out_from_slab_middle_A": {"Sn": -0.35, "S": 0.13}}, "ground_state": {"method": "r²SCAN", "program": "dft", "energy_above_hull_meV_per_atom": 0, "magnetic_order": "none"}, "notes_on_the_results": {"notes": ["Relaxing forms new Sn–S bonds of 2.37 Å in place of severed ones.", "It moves Sn atoms by up to 2.2 Å, so the values are of a face that has rearranged, and may no longer end as it was cut.", "Another cut of this face gives 0.83 J/m².", "The remaining notes are on the crystal's structure and ground state.", "In r²SCAN, a gap as narrow as this crystal's is often half the real one, or less."]}, "run_times": {"this_property": ["The learned potential PET-OMat, first guess at the structure, which DFT may not use (16 atoms): 8 s on 4 vCPUs (AMD EPYC).", "The learned potential PET-OMat, screening and relaxations of candidate slabs, 3 runs (at most 128 atoms): from 33 s (1 face) to 8.7 min (14 faces) on 16 vCPUs (AMD EPYC), summing to 10 min.", "r²SCAN relaxation in a fixed cell, 8 runs (cell with vacuum): from 22 s (32 atoms, 9 k-points, 7 steps) to 3.2 min (112 atoms, 4 k-points, 8 steps) on 16 vCPUs, summing to 8.5 min.", "r²SCAN single point, 9 runs: from 14 s (32 atoms, 48 k-points) to 96 s (112 atoms, 9 k-points, cell with vacuum) on 16 vCPUs (AMD EPYC), summing to 6.1 min.", "r²SCAN single point, 7 runs: from 21 s (16 atoms, 105 k-points) to 52 s (32 atoms, 8 k-points, cell with vacuum) on 4 vCPUs (AMD EPYC), summing to 3.8 min.", "r²SCAN single point with band energies, 4 runs (cell with vacuum): from 50 s (32 atoms, 28 k-points, bands at 26 k-points) to 3.5 min (112 atoms, 9 k-points, bands at 14 k-points) on 16 vCPUs (AMD EPYC), summing to 7.1 min.", "r²SCAN single point with band energies, 2 runs (16 atoms, bands at 1 k-point): 17 s (48 k-points) and 20 s (72 k-points) on 4 vCPUs (AMD EPYC).", "HSE06 single point with band energies, 2 runs (16 atoms, 48 k-points): 30 s (bands at 1 k-point) and 40 s (bands at 4 k-points) on 32 vCPUs (AMD EPYC).", "HSE06 single point, 3 runs (cell with vacuum): from 4.3 min (16 atoms, 12 k-points) to 21 min (32 atoms, 8 k-points) on 16 vCPUs (AMD EPYC), summing to 39 min.", "HSE06 single point, out of memory (80 atoms, 4 k-points, cell with vacuum): 57 s on 16 vCPUs (AMD EPYC).", "Together these used 20 vCPU-hours.", "These runs were for 4 cuts of its faces together."]}}